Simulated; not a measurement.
{"material": "amorphous W₉₀Si₁₀", "nominal_atomic_percent": {"Si": 10.0, "W": 90.0}, "how_its_cells_were_made": "The learned potential PET-MAD-S 1.6 cooled 6 melts of about 100 atoms (starting temperature 3400 to 3800 K) at 37 to 42 K/ps, with its pressure corrected to DFT's, to 45% of their starting temperature, and then to 300 K in a few ps. VASP, in r²SCAN at one k-point, without spin, then relaxed each glass's atoms and volume at 0 K. So fast a quench leaves more disorder than a real glass has, and the composition may really crystallise or unmix.", "cells": 6, "density": {"method": "The volume that VASP's r²SCAN gave after the learned potential's quench.", "known_error": "Against 31 measured amorphous metals it was 3% high on average, and its root-mean-square error in a change was 9%.", "g_per_cm3": 17.4}, "resistivity": {"method": "Calculated by the Kubo–Greenwood formula, in r²SCAN without spin, by our plane-wave PAW DFT code, at 500 eV on a shifted 3×3×3 mesh. The formula's delta function is broadened to a half-width of 0.1 eV at 1/e of its height. The cells' conductivities are averaged over the axes and then over the cells. The structure is VASP's relaxed one, with no thermal motion, so the temperature enters only by the Fermi function. Spin–orbit coupling, localisation beyond the cell, and a real sample's impurities, voids and surfaces are left out.", "known_error": "It narrowly missed our bar on 93 measured amorphous metals with under 40% of Mn, Fe and Co. It was about 10% low on average, and the root-mean-square error of the logarithm was 26% (32% among films), against 53% for one constant. By a split made afterwards, the 71 that are based on transition metals give 21% against 28%, with 83% of clearly different pairs in the right order, where our bar is 85%. All ten that measure over 300 µΩ cm came out at 0.4 to 0.7 of that. Only one of the 93 held nitrogen, and none was a boride or phosphide of an early transition metal.", "numerical_tests": "In tests on other cells, a 4×4×4 mesh moved seven resistivities by −2 to +7%. In PBEsol, 200 atoms moved three glasses' by about 1%, and raised a better conductor's by 19%. Our own sum on VASP's matrix elements agreed within 3% in three cells, in r²SCAN and PBEsol.", "cautions": ["Some of these results are doubtful; see the notes after them."], "at_300_k_microohm_cm": 157.0, "its_standard_error_over_the_cells": 3.0, "by_cell_microohm_cm": {"1": 165.0, "2": 159.0, "3": 160.0, "4": 165.0, "5": 144.0, "6": 149.0}, "at_other_broadenings_microohm_cm": {"0.05 eV": 163.0, "0.2 eV": 150.0, "0.4 eV": 143.0}, "notes_on_the_results": {"cautions": ["In cell 1, Bragg reflections are stronger than in most of our glasses, and such partial order can lower the resistivity.", "In cells 2, 3 and 4, the program found no broadening at which the conductivity is level at 300 K.", "Among the checked alloys that were calculated at 100 to 200 µΩ cm, one constant did as well as this method (22%), so a small difference from another such alloy may not be real."]}}, "thermal_conductivity": {"method": "The electrons' part is from the same Kubo–Greenwood sums, in r²SCAN without spin, by our plane-wave PAW DFT code. The vibrations' part is by the harmonic theory of Allen and Feldman, in r²SCAN without spin, by our plane-wave PAW DFT code. That relaxed the atoms of cells 1 and 2 again, and found the force constants by perturbation theory, at 500 eV and Γ with the levels smeared by 0.2 eV. They were interpolated to 4×4×4 wavevectors, and the theory's delta function was given a standard deviation of 0.46 to 0.47 meV. The structure is frozen at every temperature. Anharmonicity and the long free paths of sound waves are left out.", "known_error": "It failed our check on 17 totals from laboratories, with a root-mean-square error of the logarithm of 44%, against 42% for a guess from one resistivity for all. Without one paper's three Fe–Sn films, whose values are indirect, those are 27 and 39%. By a split made afterwards, the seven non-magnetic ones, all bulk glasses of Zr or Pd, give 9 and 15%, but are too few to judge by. The electrons' part has the resistivity's error. In five non-magnetic glasses the vibrations' part was 0.4 to 0.8 of what the measured total leaves after the Wiedemann–Franz law. Only room temperature was compared.", "total_at_300_k_w_per_m_k": 5.32, "electrons_part_at_300_k_w_per_m_k": 4.74, "their_lorenz_number_v2_per_k2": 2.47e-08, "vibrations_part_at_300_k_w_per_m_k": 0.59, "total_by_temperature_w_per_m_k": {"100 K": 2.04, "150 K": 2.89, "200 K": 3.71, "250 K": 4.52, "300 K": 5.32, "400 K": 6.95, "500 K": 8.61, "600 K": 10.3}}, "thermopower": {"method": "The same Kubo–Greenwood sums, in r²SCAN without spin, by our plane-wave PAW DFT code.", "known_error": "It isn't converged in the mesh or the broadening, and halving or doubling that flipped its sign in about a third of 270 alloys. In three papers' nine glasses, eight of them based on Ca or Ga, its sign was right, and its root-mean-square error was 4 µV/K, against 6 for guessing zero. It didn't follow their changes with composition.", "at_300_k_microvolt_per_k": 1.3, "its_standard_error_over_the_cells": 2.0, "at_other_broadenings_microvolt_per_k": {"0.05 eV": 5.0, "0.2 eV": 0.3}}, "density_of_states": {"method": "Our sums over the same levels, in r²SCAN without spin, by our plane-wave PAW DFT code, each broadened by exp(−x²/s²) with s = 0.15 eV, and counting both spins.", "known_error": "It wasn't checked against measurements. A measured Sommerfeld coefficient is larger than the bare one, by the electrons' coupling to vibrations and spins.", "at_the_fermi_level_per_ev_and_atom": 0.6, "bare_sommerfeld_coefficient_mj_per_k2_and_mole_of_atoms": 1.4, "by_depth_below_the_fermi_level_per_ev_and_atom": {"0.5 eV": 0.72, "1 eV": 0.81, "1.5 eV": 0.91, "2 eV": 1.01, "2.5 eV": 1.13, "3 eV": 1.2, "3.5 eV": 1.06, "4 eV": 0.8, "4.5 eV": 0.65, "5 eV": 0.68, "5.5 eV": 0.68, "6 eV": 0.45, "6.5 eV": 0.3, "7 eV": 0.22, "7.5 eV": 0.15, "8 eV": 0.09}}, "thermodynamics": {"method": "Our harmonic sums over the modes of cells 1 and 2, in r²SCAN without spin, by our plane-wave PAW DFT code, at constant volume and with no part for electrons or spins.", "known_error": "They weren't checked against measurements. They leave out anharmonicity, expansion, the glass transition and the configurational entropy.", "heat_capacity_j_per_g_k": {"100 K": 0.101, "150 K": 0.121, "200 K": 0.131, "250 K": 0.137, "300 K": 0.14, "400 K": 0.143, "500 K": 0.145, "600 K": 0.146}, "vibrational_entropy_at_300_k_j_per_k_and_mole_of_atoms": 36.5, "zero_point_energy_mev_per_atom": 28.9}, "run_times": ["r²SCAN ground state and Kubo–Greenwood sums in our DFT code, 6 runs (100 atoms): 264 to 319 s each on 16 vCPUs (AMD EPYC).", "r²SCAN relaxation, perturbation theory and Allen–Feldman sums in our DFT code, 2 runs (100 atoms): 712 to 834 s each on 16 vCPUs (AMD EPYC)."]}